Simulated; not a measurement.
{"film": "amorphous WO₃", "guest": "Ge", "method": "Plane-wave PAW DFT in our DFT code, at Γ, in fixed periodic cells with one added atom of the guest. Many starts were proposed by a learned potential, and r²SCAN found every structure here, with a cutoff of 330 eV, coarse grids and a held total spin. Energies are single points at those structures, with a free spin and the program's search for lower electronic states, in r²SCAN, r²SCAN+rVV10 and PBEsol at 570 eV, and in HSE06 and DD-PBE0 at 510 eV. (The cutoffs are smooth, and the program's warnings quote their upper ends, 10% higher.) Another method may prefer another site, spin or path than r²SCAN's. DD-PBE0 is PBE0 with 1/ε∞ of exact exchange, here 0.29. A full shell with a wide gap was tested for a magnetic state only in r²SCAN. There is no spin–orbit coupling, and no thermal or zero-point term. A cell's highest filled and lowest empty Kohn–Sham levels are given where they lie at the guest, shifted for its images, which can put them outside the gap.", "cells": "The film is modelled by 6 periodic cells, with no surface, which were chosen from 7 for a low energy and a wide gap. First the learned potential PET-MAD-S 1.6 quenched them from the melt at a median rate of about 70 K/ps, with springs to keep hot anions from pairing. r²SCAN, in an earlier build of our DFT code, then aged each by keeping whichever of over 100 local disturbances lowered it, and r²SCAN+rVV10 relaxed it to zero stress. The cells that are wide enough to use are open ones, with large voids and many terminal O. This record uses 2 of them.", "check_against_measurements": "We found no measured energy of solution or charge level to check these against. Ten ions' bonds in silica, two silicate glasses and As₂Se₃ were a mean of 3.7% from those in X-ray absorption, and mostly too long, which missed our mark of 3%. The measured ions have compensating charges nearby, which these lack, and six are in a glass of another composition.", "known_errors": "Cells scatter by a median 0.14 eV, and in 10 trials another seed's first search moved the stablest energy by a mean of 0.15 eV (each about 6% of a typical one), and at worst by 0.65 eV. In cells four times as large, 9 energies at charge +1 moved by a mean of 0.02 eV (about 1%), 16 at +2 by 0.10 eV (2%), and 10 at higher charges by 0.25 eV (5%), and at worst by 0.53 eV. About a tenth of charged sites have a potential that is centred away from the guest, and can be further off. VASP's r²SCAN, at the same structures, differed from 21 energies of solution by a mean of 0.04 eV (1.5%). A search twice as hard found a site over 0.1 eV lower for 16 of 81 charges, and ended that much higher for 3. Real films have rarer and deeper sites, and other defects, than a few small cells do, and their density may differ.", "film_alone": {"atoms_in_a_cell": {"O": 81, "W": 27}, "density_g_per_cm3": 5.0, "gap_at_Γ_eV": {"r²SCAN": 2.71, "r²SCAN+rVV10": 2.71, "PBEsol": 2.35, "HSE06": 3.7, "DD-PBE0": 4.81}}, "definitions": "An energy of solution is that of moving one atom from its own crystal (diamond-type Ge, relaxed in each semilocal method on a dense mesh), or from the vacuum, to the lowest site found in a cell. Any electrons go to or from the middle of that method's gap. A real contact sets another Fermi level, and each eV higher adds the charge × 1 eV, so a negative energy needn't mean that the metal dissolves. A charge is the whole cell's, and needn't be the guest's oxidation state. Its images are corrected by Kumagai and Oba's scheme. Charges from 0 to +4 were tried. A learned potential relaxed over 100 starts in a cell, in its voids and its bonds, and at each charge r²SCAN relaxed the lowest few and some others. In cell 1 r²SCAN also started from low sites found there for Pt, Ti and Ru. In cell 2 r²SCAN also started from low sites found there for Ru, Ti and Pt. The guest replaces no atom, so a slow reaction with the film could end lower. A charge has values only if r²SCAN leaves no loose electron, hole or spin in the film in at least half of the cells, though the film's own bonds may take up or give a pair of electrons. A level under 0 or over the gap lies in a band. Two of the film's atoms count as bonded up to 0.33 Å over their covalent radii's sum, unless both are Si, Ge, B or P and they share two or more N, O or C neighbours. A bond is listed as broken or made only if their distance also changes by over 0.5 Å, and a metal's contacts with metals, Si or Ge aren't listed.", "references'_moments_μB": {"the_free_atom": 2.0}, "methods_agree_on": {"the_sign_from_its_crystal": true, "the_sign_from_the_free_atom": true}, "doubts": ["Some of these results are doubtful; see the notes after them."], "notes_on_the_results": {"doubts": ["At charge +2 in cell 2, in r²SCAN, r²SCAN+rVV10, PBEsol, HSE06 and DD-PBE0, an electron lies in the film, away from the guest.", "At charge +2 in cell 2, the state in r²SCAN, r²SCAN+rVV10, HSE06 and DD-PBE0 has a moment of about 2 μB, but the structure was found with 0.", "At charge +2 in cell 2, the state in PBEsol has opposite spins on different atoms, but the structure was found without spin.", "At charge +2 in cell 2, the program questions the state or energy in HSE06 and DD-PBE0 (gap_may_close).", "At charge +2 in cell 2, the film ends 0.14 eV lower in r²SCAN once the guest is taken out again, and that gain isn't counted.", "At charge +4 in cell 1, the film ends 0.57 eV lower in r²SCAN once the guest is taken out again, and that gain isn't counted.", "At charge +4 in cell 2, the film ends 0.14 eV lower in r²SCAN once the guest is taken out again, and that gain isn't counted."]}, "run_times": ["relaxations with a learned potential, and not DFT, 20 runs (109 atoms): 5 to 17 s each on one shared H100.", "relaxations at each charge, in r²SCAN at the searches' cutoff, in our DFT code, 2 runs (109 atoms): 92 to 130 s each on one H100.", "relaxations at each charge, in r²SCAN at the searches' cutoff, in our DFT code, 6 runs (109 atoms): 85 to 863 s each on 4 vCPUs (AMD EPYC 9755).", "relaxations of the film with the guest taken out, in r²SCAN at the searches' cutoff, in our DFT code, 4 runs (108 atoms): 589 to 825 s each on 4 vCPUs (AMD EPYC 9755).", "single points in r²SCAN, with the search for lower states, in our DFT code, 4 runs (108 atoms): 145 to 464 s each on 8 vCPUs (AMD EPYC 9755).", "single points in r²SCAN, then r²SCAN+rVV10, then PBEsol, with the search for lower states, in our DFT code, 6 runs (108 to 109 atoms): 149 to 1,970 s each on 8 vCPUs (AMD EPYC, AMD EPYC 9755).", "single points in HSE06, then DD-PBE0, with the search for lower states, in our DFT code, 2 runs (108 atoms): 16 to 29 s each on one H200.", "single points in HSE06, then DD-PBE0, with the search for lower states, in our DFT code, 4 runs (109 atoms): 21 to 85 s each on one H100.", "the free atom in r²SCAN, in our DFT code (1 atoms): 193 s on 8 vCPUs (AMD EPYC).", "the free atom in r²SCAN+rVV10, in our DFT code (1 atoms): 156 s on 8 vCPUs (AMD EPYC).", "the free atom in PBEsol, in our DFT code (1 atoms): 48 s on 8 vCPUs (AMD EPYC).", "the free atom in HSE06, in our DFT code (1 atoms): 116 s on 8 vCPUs (AMD EPYC).", "the free atom in DD-PBE0, in our DFT code (1 atoms): 151 s on 8 vCPUs (AMD EPYC 9755).", "the guest's own crystal, relaxed in r²SCAN, in our DFT code (2 atoms): 9 s on 8 vCPUs (AMD EPYC).", "the guest's own crystal, relaxed in r²SCAN+rVV10, in our DFT code (2 atoms): 16 s on 8 vCPUs (AMD EPYC).", "the guest's own crystal, relaxed in PBEsol, in our DFT code (2 atoms): 8 s on 8 vCPUs (AMD EPYC)."]}